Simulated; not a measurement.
{"formula": "MgAl2O4", "space_group": "Fd-3m", "property": "Seebeck coefficient against doping and temperature", "of": {"carriers": "holes"}, "method": {"name": "Boltzmann equation at a constant relaxation time, on r²SCAN's bands with spin–orbit coupling", "program": "The DFT code and BoltzTraP2 26.3.1", "known_error": "In our only tests with gaps over 1 eV in r²SCAN, on three oxides and TiCoSb, whose gaps reach 2.2 eV, it fell short of all 14 measured coefficients, typically by a third."}, "notes": ["BoltzTraP2 interpolated the bands from 79 k-points that symmetry leaves distinct, and misses further points near the edges by about 1 meV.", "Each mass is that of one parabolic band with as many holes and the same conductivity or Seebeck coefficient.", "While one sign of carrier conducts, the coefficient depends on how the relaxation time changes with energy, and not on its length. The second set of values has scattering in proportion to the density of states, which in doped crystals missed measurements by more, nearly always falling short, and sometimes had the wrong sign.", "Doping only moves the Fermi level in the static crystal's bands, which is crude at 10²¹ per cm³. Phonon drag and polarons are left out, and whether the crystal can be so doped or so heated isn't calculated.", "The remaining notes are on the crystal's structure and ground state.", "The gap in r²SCAN is typically 20 to 30% too narrow, by our tests."], "caution": "Some of these results are doubtful; see the notes after them.", "values": {"net_doping_per_cm3": [1e+18, 1e+19, 1e+20, 1e+21], "seebeck_coefficient_microvolt_per_K": {"300 K": [821, 623, 424, 228], "600 K": [875, 677, 478, 279], "900 K": [899, 701, 502, 303]}, "seebeck_coefficient_with_scattering_by_density_of_states_microvolt_per_K": {"300 K": [793, 595, 397, 202], "600 K": [870, 672, 473, 277], "900 K": [909, 711, 513, 315]}, "conductivity_over_relaxation_time_1e18_per_ohm_m_s": {"300 K": [0.0065, 0.065, 0.65, 6.5], "600 K": [0.0058, 0.058, 0.58, 5.7], "900 K": [0.0051, 0.051, 0.51, 5.0]}, "fermi_level_below_the_valence_band_top_eV": {"300 K": [-0.19, -0.13, -0.07, 0.0], "600 K": [-0.42, -0.31, -0.19, -0.06], "900 K": [-0.67, -0.49, -0.32, -0.13]}, "conductivity_mass_in_electron_masses": {"300 K": [4.4, 4.4, 4.4, 4.4], "600 K": [4.9, 4.9, 4.9, 4.9], "900 K": [5.5, 5.5, 5.5, 5.6]}, "seebeck_mass_in_electron_masses": {"300 K": [13, 13, 13, 12], "600 K": [9.6, 9.6, 9.6, 9.3], "900 K": [7.7, 7.7, 7.7, 7.5]}, "highest_power_factor_over_relaxation_time_1e10_W_per_m_K2_s": {"300 K": 34, "600 K": 45, "900 K": 46}, "doping_at_that_power_factor_per_cm3": {"300 K": 1e+21, "600 K": 1e+21, "900 K": 1e+21}, "seebeck_coefficient_at_that_power_factor_microvolt_per_K": {"300 K": 228, "600 K": 279, "900 K": 303}, "gap_of_these_bands_eV": 6.19}, "structure": {"origin_choice": 2, "cell": {"a": 8.084}, "sites": [["Mg", "8a", 0.125, 0.125, 0.125], ["Al", "16d", 0.5, 0.5, 0.5], ["O", "32e", 0.2636, 0.2636, 0.2636]], "relaxed_in": "r²SCAN", "starting_structure": "a measured one from the Crystallography Open Database"}, "ground_state": {"method": "r²SCAN", "program": "dft", "energy_above_hull_meV_per_atom": 0, "magnetic_order": "none"}, "notes_on_the_results": {"notes": ["The bands have a gap of 6.19 eV, against a gap of 6.20 eV without spin–orbit coupling.", "Within 0.3 eV of their top, the valence bands have maxima at Γ (one valley, shared by 2 bands) and at Γ (one valley, 0.04 eV lower).", "The highest power factor is sought among the dopings of 10¹⁷ to 10²¹ per cm³ that give the coefficient the carriers' own sign, and leave the Fermi level within 0.5 eV of the gap. At 300, 600 and 900 K it is still rising at one of those limits."]}, "run_times": {"this_property": ["r²SCAN+SOC single point with band energies, 2 runs (14 atoms, 4×4×4 k-mesh): 7 s (bands at 20 k-points) and 29 s (bands at 73 k-points) on 16 vCPUs (AMD EPYC).", "r²SCAN+SOC single point with band energies (14 atoms, 4×4×4 k-mesh, bands at 10 k-points): 22 s on 4 vCPUs (AMD EPYC).", "BoltzTraP2, band interpolation and Boltzmann transport (14 atoms, 12 bands, 79 irreducible k-points): 19 s on 4 vCPUs (Intel Xeon).", "BoltzTraP2, band interpolation and search for valleys (14 atoms, 12 bands, 79 irreducible k-points): 4 s on 4 vCPUs (AMD EPYC).", "Together these used 13 vCPU-minutes."]}}